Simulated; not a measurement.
{"step": "CH3OH* → CH3O* + H*", "face": "tetragonal MoSi₂(110)", "about": "Part of a network of reactions for the thermal atomic layer deposition of MoSi2 on itself. The slab was cut from the crystal at rev-vdW-DF2's lattice (a = 3.215, c = 7.867 Å), and is 6.8 Å thick, with its lowest 50% of atoms held and Mo and Si outermost. In rev-vdW-DF2 its surface energy is 8% above that of the lowest face that was tried, (112), at chemical potentials midway between those of the film's equilibria with its two neighbouring solids. In rev-vdW-DF2's tests of this slab with Cl, CO and an adatom, a finer k-mesh than the energies' moved an energy of adsorption by up to 0.005 eV (0.2%), a wider cell (where the site was the same) by 0.007 eV (0.3%), and more held layers by 0.04 eV (2.1%), where the percentages are of those energies' mean size. The film is taken to be this form of the crystal, though it may grow in another, or be amorphous.", "method": "Plane-wave PAW DFT in our DFT code. rev-vdW-DF2 made the structures and vibrations, from starts that learned potentials proposed, and r²SCAN+rVV10, optB88-vdW and RPBE are single points on those structures. optB88-vdW is close kin to rev-vdW-DF2, so their agreement shows little, and RPBE has no dispersion, so it binds large fragments too weakly. A star marks what is adsorbed. Each fragment is alone in its cell on a clean face, where a film that grows is crowded and rough. Energies are electronic, with no zero-point energy unless they say so. The slab is Mo28Si56, with its lowest 42 atoms held, in a cell of 1.25 nm² by 25 Å, with a dipole correction. Its k-mesh is 2×2 shifted for structures and 3×3 for energies, which are extrapolated from a Gaussian smearing of 0.2 eV. Each energy had a search for lower electronic states. rev-vdW-DF2's also tested for a magnet, and the other methods have spin only where it found one. Wavenumbers are with the slab held still, so by the reduced mass the stretch of a bond to one of its atoms is too low, by up to about half where that atom is much the lighter. Reactants and products are each at their lowest found, and apart, from runs that aren't among those timed here. Free molecules and solids were relaxed in rev-vdW-DF2 too, in cells and meshes of their own, and each method has one cutoff for them and the slab. Atoms count as bonded within 1.22 times the sum of their covalent radii plus 0.1 Å, and hollows of different stacking aren't told apart.", "search": "The learned potential PET-MAD began 18 scans and 40 guesses with the bonds half made, and refined the lowest, which it also tried at 24 other places. Another learned potential climbed from 32 copies of the lowest tops. DFT tried 2 of the lowest paths, and a lower one may exist. Moves between sites and conformers are taken to be faster than the step. One calculator jumped between all these structures, which is the likely cause of any warning on its trajectory's energy.", "known_errors": ["Against 15 barriers of small molecules on Ru, Rh, Ir and NiAl, derived from measurements (three are those of functionals that match molecular beams, one of them RPBE), the mean absolute error was 0.41 eV (46% of the mean size) in rev-vdW-DF2, 0.50 (55%) in r²SCAN+rVV10, 0.35 (39%) in optB88-vdW and 0.16 (18%) in RPBE. On average rev-vdW-DF2 put the 7 from the gas 0.56 eV (77%) too low, the 5 splittings on the surface 0.29 eV (31%) too low and the 3 recombinations 0.28 eV (22%) too high. In rev-vdW-DF2, 29 differences between them of over 0.2 eV (0.87 on average) were 58% off, and 86% had the right sign. So rev-vdW-DF2 missed our pass mark (0.2 eV and 25%, with differences under 50% off and 85% right in sign). RPBE met it. Trends between faces are barely tested. No measured case had a halogen, a precursor or a large ligand, or was on Mo or a silicide.", "A random 162 steps were searched again on PET-MAD alone, about three times as hard and from another seed. In rev-vdW-DF2 its top was over 0.1 eV lower (about 14% of a typical barrier) in 24, and that much higher in 11. Only 10 of the lower ones were converged saddles that lead to the products, and those were at most 0.5 eV lower.", "As a test of the program alone, VASP made r²SCAN+rVV10 single points on the same structures for 1099 steps of smaller fragments without spin. Its barriers differed from our DFT code's by a mean 0.004 eV (0.6% of their mean size), and by at most 0.03."], "outcome": "The top is a saddle that was converged on DFT's forces, with a negative curvature along its mode. DFT relaxations from its two sides gave the structures before and after it. Those could stop at 0.05 eV/Å, so either may be a shelf and no true minimum.", "top_above_the_reactants_eV": {"rev-vdW-DF2": 0.94, "r²SCAN+rVV10": 1.05, "optB88-vdW": 0.96, "RPBE": 1.02, "range": "0.11 eV, 11% of their mean size (0.11 eV without RPBE)"}, "top_above_the_free_molecule_eV": {"rev-vdW-DF2": 0.06, "r²SCAN+rVV10": 0.1, "optB88-vdW": 0.06, "RPBE": 0.74, "range": "0.68 eV, 283% of their mean size (0.04 eV without RPBE)", "signs": "agree"}, "reaction_energy_eV": {"rev-vdW-DF2": -0.34, "r²SCAN+rVV10": -0.26, "optB88-vdW": -0.38, "RPBE": -0.24, "range": "0.14 eV, 46% of their mean size (0.12 eV without RPBE)", "signs": "agree"}, "rates": {"about": "By transition-state theory, at kT/h over the highest in free energy of the top and the two sides, with no tunnelling, diffusion or count of equivalent paths. Where two fragments meet, a constant is per site, and is to be multiplied by both coverages. The adsorbate's atoms vibrate harmonically on a rigid slab, with imaginary modes and those under 50 cm⁻¹ raised to that, which understates the entropy of what is loosely bound.", "°C": [200, 300, 400], "forward": {"rev-vdW-DF2_zero_point_change_to_the_top_eV": -0.21, "rev-vdW-DF2_prefactor_over_the_top_at_300_°C_per_s": "3.1e+12", "log10_rate_constant_per_s": {"rev-vdW-DF2": [4.7, 6.1, 7.1], "r²SCAN+rVV10": [3.5, 5.1, 6.2], "optB88-vdW": [4.5, 5.9, 6.9], "RPBE": [3.9, 5.4, 6.5], "range": [1.2, 1.0, 0.9], "range_without_RPBE": [1.2, 1.0, 0.9]}}, "backward": {"rev-vdW-DF2_zero_point_change_to_the_top_eV": -0.02, "rev-vdW-DF2_prefactor_over_the_top_at_300_°C_per_s": "1.9e+12", "log10_rate_constant_per_s": {"rev-vdW-DF2": [-1.1, 1.2, 2.9], "r²SCAN+rVV10": [-1.5, 0.9, 2.6], "optB88-vdW": [-1.8, 0.7, 2.4], "RPBE": [-0.9, 1.4, 3.0], "range": [0.9, 0.7, 0.6], "range_without_RPBE": [0.7, 0.5, 0.5]}}, "from_the_gas": {"about": "Of an ideal gas that is trapped at every collision, and then either leaves or takes this step, on 15 sites a nm².", "collisions_per_site_and_s_at_10_Pa": [14000.0, 13000.0, 12000.0], "log10_chance_per_collision": {"rev-vdW-DF2": [-2.9, -2.9, -2.9], "r²SCAN+rVV10": [-3.3, -3.2, -3.1], "optB88-vdW": [-2.8, -2.8, -2.8], "RPBE": [-10.1, -8.8, -7.9], "range": [7.3, 6.0, 5.1], "range_without_RPBE": [0.5, 0.4, 0.3]}}}, "in_rev-vdW-DF2": {"apart": {"CH3OH*": "O to 1 Mo", "CH3O*": "O to 1 Mo", "H*": "H to 1 Mo"}, "along_the_path": {"before": {"eV_against_the_top_on_the_structures_mesh": -0.95, "parting_O5–H6_Å": 0.98, "bonded": "O to 1 Mo"}, "top": {"eV_against_the_top_on_the_structures_mesh": 0.0, "parting_O5–H6_Å": 1.45, "bonded": "O to 1 Mo; H to 1 Mo and 1 Si"}, "after": {"eV_against_the_top_on_the_structures_mesh": -0.85, "parting_O5–H6_Å": 2.72, "bonded": "O to 1 Mo; H to 1 Si"}}, "at_the_top": {"bonds_to_the_slab_Å": {"O5–Mo(s)": [2.14], "H6–Si(s)": [1.84], "H6–Mo(s)": [1.93]}, "own_bonds_Å": {"C1–H2": 1.11, "C1–H3": 1.1, "C1–H4": 1.11, "C1–O5": 1.42}, "bader_charge_e": -0.58, "bader_charges_e": {"C1": 0.51, "H2": -0.01, "H3": 0.01, "H4": -0.0, "O5": -1.03, "H6": -0.06}, "work_function_eV": {"clean": 4.45, "with_it": 4.38}, "d_band_centre_of_the_bonded_atoms_when_clean_eV": -0.11, "largest_move_of_a_slab_atom_Å": 0.11, "wavenumbers_cm-1": "1146i 68 87 140 210 231 357 680 1011 1113 1121 1214 1408 1420 1429 2857 2908 2963", "structure_Å": "C1 0.00 0.00 3.03; H2 -0.89 0.63 2.83; H3 0.35 0.21 4.05; H4 -0.32 -1.06 2.97; O5 1.05 0.26 2.12; H6 0.74 1.44 1.33; Mo(s) 0.94 0.06 -0.01; Si(s) 0.13 2.61 0.05"}}, "notes": ["No barrier was sought between the gas and its adsorbed state."], "run_times": ["a search for a fragment's poses with the learned potential PET-MAD (90 atoms): 319 s on 16 vCPUs (AMD EPYC).", "a search for a step's saddles with the learned potential PET-MAD (90 atoms): 840 s on 16 vCPUs (Intel Xeon).", "rev-vdW-DF2 search for a saddle and its ends in our DFT code, with the learned potential PET-MAD choosing the steps (90 atoms): 834 s on 16 vCPUs (AMD EPYC).", "rev-vdW-DF2 relaxation of a slab in our DFT code (84 atoms): 23 s on 16 vCPUs (AMD EPYC).", "rev-vdW-DF2 single point on a slab in our DFT code, with a search for lower electronic states, 3 runs (84 to 90 atoms): 23 to 442 s each on 16 vCPUs (AMD EPYC, Intel Xeon).", "r²SCAN+rVV10 single point on a slab in our DFT code, with a search for lower electronic states, 2 runs (84 to 90 atoms): 89 to 193 s each on 16 vCPUs (AMD EPYC, Intel Xeon).", "optB88-vdW single point on a slab in our DFT code, with a search for lower electronic states, 2 runs (84 to 90 atoms): 34 to 146 s each on 16 vCPUs (AMD EPYC, Intel Xeon).", "RPBE single point on a slab in our DFT code, with a search for lower electronic states, 2 runs (84 to 90 atoms): 37 to 68 s each on 16 vCPUs (AMD EPYC, Intel Xeon).", "searches for saddles and their ends with a learned potential, and not DFT (90 atoms): 23 s on one shared H100.", "rev-vdW-DF2 force constants of an adsorbate by finite differences in our DFT code (90 atoms): 1,411 s on 16 vCPUs (Intel Xeon)."]}